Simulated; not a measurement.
{"material": "amorphous Si₇₆Al₂₄ oxynitride with 72% N", "family": "silicate glasses and oxynitrides", "design": {"base": "Si", "second": "Al", "second_percent": 24, "third": null, "third_percent": 0, "fourth": null, "fourth_percent": 0, "nitrogen": 72}, "nominal_atomic_percent": {"Al": 10.07, "N": 41.78, "O": 16.25, "Si": 31.9}, "method": "One cell of this glass, which learned potentials quenched from the melt and DFT then relaxed. One cell's values scatter about the glass's. Springs kept the hot anions from pairing. So fast a quench leaves more disorder than a real glass has, and the composition may really crystallise or unmix. VASP then calculated the cells in r²SCAN+rVV10 at one k-point, without spin. A cell counts as relaxed if no force is over 0.15 eV/Å. A learned potential proposes how the ions follow a strain or a field, and directions in which it slides are pinned. That can leave one cell's modulus a fifth too high. The moduli are Voigt's averages, an upper bound. Neighbours are counted within 1.32 times the cation's usual distance to its three nearest anions, and their means are over the cations. The mean bond length averages each kind of bond's median. The formation energy is from the elements' crystals and molecules, whose runs had their own cutoff and k-meshes, with no correction. The electrons' responses are plain r²SCAN's. The spectrum is of independent electrons on a finer mesh, with the empty bands raised by HSE06's shift. Tauc's line is fitted where α is 30,000 to 200,000 per cm, and no gap is given where it ends well below the cells' lowest transitions. The index is at 633 nm, from ε∞ in a finite field, with that spectrum's dispersion.", "check_against_measurements": {"summary": "Against measurements on dense films and bulk glasses of oxides and oxynitrides, this method's mean error, and its root-mean-square error in a change, were: density 1% low and 5% (45 cases); Young's modulus 18% low and 21% (29 cases); index 1% high and 3% (34 cases); dielectric constant κ 3% low and 37% (76 cases); Tauc gap 13% low and 23% (31 cases, and 1 with no value). Over amorphous materials of all sorts, they were 1% high and 2% for 50 bond lengths, and 1% high and 13% for 53 coordination numbers. No formation energy or thermal conductivity was compared.", "properties": {"density": {"bar": "met", "least_change_taken_as_resolved": "12%"}, "Young's modulus": {"bar": "missed, with an error in a change of 21% (23% among films), against a bar of 11% and 64% for predicting no change", "least_change_taken_as_resolved": "26%"}, "refractive index": {"bar": "missed, with an error in a change of 4.1% among films, against a bar of 3.5% and 19% for predicting no change", "least_change_taken_as_resolved": "7%"}, "dielectric constant κ": {"bar": "missed, with an error in a change of 37% (45% among films), against a bar of 15% and 90% for predicting no change", "least_change_taken_as_resolved": "45%"}, "Tauc gap": {"bar": "missed, with an error in a change of 23%, against a bar of 9% and 39% for predicting no change", "least_change_taken_as_resolved": "26%"}, "mean bond length": {"bar": "missed, with an error in a change of 2.7% among films, against a bar of 2% and 22% for predicting no change", "least_change_taken_as_resolved": "4%"}, "mean coordination number": {"bar": "missed, with an error in a change of 13% (15% among films), against a bar of 10% and 69% for predicting no change", "least_change_taken_as_resolved": "17%"}}}, "atoms_in_the_cell": {"Al": 10, "N": 42, "O": 16, "Si": 32}, "density_g_per_cm3": 2.956, "youngs_modulus_gpa": 201.366, "mean_coordination": 4.071, "mean_bond_length_angstrom": 1.753, "formation_energy_ev_per_atom": -1.567, "static_dielectric_constant": 8.417, "refractive_index": 1.917, "tauc_gap_ev": 4.797, "bulk_modulus_gpa": 141.29, "shear_modulus_gpa": 79.751, "electronic_dielectric_constant": 3.584, "hse06_gap_between_levels_at_gamma_ev": 4.398, "failures": [], "structure_from_the_learned_potential": {"cubic_cell_side_angstrom": 10.423, "positions_angstrom": {"Al": [[5.518, 4.951, 9.009], [1.042, 2.124, 2.732], [8.753, 9.872, 2.794], [2.302, 10.168, 4.564], [10.369, 3.544, 5.806], [3.554, 7.404, 3.938], [8.676, 3.655, 8.814], [6.827, 8.927, 0.276], [7.948, 1.457, 0.347], [4.469, 9.899, 8.876]], "N": [[4.136, 7.173, 2.095], [9.227, 5.766, 1.477], [1.457, 1.357, 0.855], [10.24, 9.895, 4.105], [2.025, 6.842, 6.944], [4.755, 6.416, 8.078], [0.109, 0.816, 9.136], [5.042, 4.32, 2.678], [9.191, 0.386, 1.246], [3.83, 1.169, 7.133], [10.419, 3.656, 9.952], [7.723, 3.816, 3.294], [2.158, 5.059, 8.892], [6.623, 5.699, 1.381], [4.961, 3.557, 7.814], [4.278, 1.642, 2.005], [9.0, 0.661, 6.416], [6.686, 2.732, 0.933], [7.421, 4.974, 8.873], [2.184, 2.366, 8.543], [4.028, 10.35, 4.824], [7.309, 7.18, 7.0], [7.854, 7.538, 9.841], [0.019, 4.828, 3.716], [2.451, 5.928, 4.125], [5.018, 7.71, 5.267], [10.103, 2.981, 7.554], [10.352, 2.219, 4.367], [5.112, 8.723, 10.16], [6.155, 0.36, 5.947], [8.117, 6.319, 4.311], [4.245, 5.15, 0.129], [8.088, 1.902, 9.0], [4.651, 1.262, 9.67], [2.659, 7.349, 9.921], [1.462, 4.275, 6.342], [4.616, 2.75, 4.908], [2.579, 9.826, 8.63], [1.507, 5.183, 1.357], [2.38, 3.319, 3.122], [2.099, 8.449, 4.404], [10.022, 7.641, 5.792]], "O": [[3.155, 9.554, 1.31], [7.875, 0.639, 3.807], [3.896, 5.173, 6.009], [5.086, 8.971, 7.369], [6.608, 0.259, 0.686], [10.212, 7.565, 3.109], [0.399, 8.34, 8.374], [8.733, 3.933, 5.453], [7.782, 8.928, 5.018], [10.023, 3.124, 1.985], [6.301, 4.726, 5.709], [9.638, 6.167, 7.956], [7.746, 8.298, 1.796], [2.048, 0.691, 3.108], [0.772, 9.095, 0.341], [1.349, 0.563, 6.103]], "Si": [[7.902, 6.758, 0.952], [9.354, 3.411, 3.553], [7.676, 0.131, 5.339], [2.367, 5.568, 5.763], [1.706, 4.872, 3.099], [8.281, 7.495, 5.591], [0.452, 8.325, 4.407], [5.087, 9.36, 5.682], [9.321, 1.418, 7.983], [4.928, 3.977, 6.128], [10.233, 0.716, 5.228], [9.46, 6.143, 3.191], [1.584, 8.675, 9.41], [2.9, 0.661, 1.687], [4.058, 3.023, 3.19], [6.638, 4.042, 1.995], [3.062, 6.461, 8.284], [8.039, 6.508, 8.466], [0.969, 2.186, 9.823], [5.55, 7.338, 6.91], [2.235, 0.715, 7.603], [7.544, 4.765, 4.731], [2.579, 5.511, 0.062], [0.332, 7.187, 7.248], [10.357, 4.542, 0.996], [4.111, 2.267, 8.428], [4.915, 5.712, 1.615], [4.705, 1.241, 5.638], [5.464, 1.54, 0.731], [0.116, 0.135, 0.339], [3.901, 8.195, 0.732], [1.271, 3.86, 7.982]]}}, "structure_relaxed_by_dft": {"cubic_cell_side_angstrom": 10.418, "positions_angstrom": {"Al": [[5.514, 4.955, 9.0], [1.038, 2.114, 2.73], [8.747, 9.859, 2.775], [2.296, 10.157, 4.552], [10.362, 3.556, 5.797], [3.558, 7.401, 3.924], [8.68, 3.658, 8.828], [6.825, 8.926, 0.287], [7.943, 1.456, 0.343], [4.477, 9.892, 8.866]], "N": [[4.127, 7.166, 2.082], [9.221, 5.757, 1.491], [1.461, 1.366, 0.841], [10.237, 9.891, 4.098], [2.016, 6.834, 6.937], [4.745, 6.418, 8.07], [0.125, 0.814, 9.117], [5.036, 4.32, 2.672], [9.19, 0.391, 1.237], [3.825, 1.167, 7.133], [10.381, 3.65, 9.962], [7.716, 3.814, 3.298], [2.14, 5.057, 8.886], [6.625, 5.707, 1.402], [4.957, 3.556, 7.812], [4.274, 1.649, 2.006], [8.995, 0.658, 6.406], [6.692, 2.732, 0.943], [7.415, 4.974, 8.889], [2.188, 2.365, 8.538], [4.021, 10.35, 4.819], [7.301, 7.171, 7.005], [7.858, 7.546, 9.849], [0.02, 4.818, 3.736], [2.453, 5.923, 4.11], [5.004, 7.71, 5.265], [10.11, 2.985, 7.551], [10.354, 2.215, 4.37], [5.117, 8.707, 10.149], [6.151, 0.37, 5.927], [8.109, 6.307, 4.323], [4.246, 5.147, 0.122], [8.08, 1.9, 8.989], [4.653, 1.262, 9.675], [2.656, 7.345, 9.916], [1.475, 4.271, 6.317], [4.605, 2.759, 4.909], [2.587, 9.809, 8.625], [1.503, 5.169, 1.353], [2.375, 3.311, 3.117], [2.097, 8.434, 4.396], [10.01, 7.636, 5.791]], "O": [[3.156, 9.555, 1.296], [7.876, 0.635, 3.792], [3.9, 5.183, 5.997], [5.104, 8.978, 7.36], [6.604, 0.262, 0.696], [10.205, 7.55, 3.114], [0.394, 8.34, 8.375], [8.716, 3.906, 5.456], [7.767, 8.919, 5.02], [10.026, 3.124, 2.001], [6.298, 4.724, 5.719], [9.629, 6.169, 7.964], [7.756, 8.312, 1.812], [2.039, 0.68, 3.094], [0.769, 9.088, 0.343], [1.353, 0.561, 6.097]], "Si": [[7.905, 6.758, 0.963], [9.343, 3.399, 3.561], [7.669, 0.131, 5.33], [2.37, 5.573, 5.747], [1.705, 4.863, 3.098], [8.269, 7.487, 5.596], [0.451, 8.32, 4.403], [5.089, 9.362, 5.664], [9.315, 1.419, 7.971], [4.92, 3.978, 6.132], [10.228, 0.715, 5.223], [9.452, 6.131, 3.205], [1.585, 8.673, 9.405], [2.901, 0.668, 1.673], [4.053, 3.023, 3.196], [6.634, 4.043, 2.002], [3.055, 6.457, 8.272], [8.03, 6.506, 8.475], [0.956, 2.202, 9.809], [5.543, 7.334, 6.907], [2.23, 0.711, 7.607], [7.534, 4.756, 4.737], [2.577, 5.505, 0.063], [0.327, 7.186, 7.244], [10.344, 4.537, 0.999], [4.115, 2.26, 8.427], [4.915, 5.708, 1.608], [4.696, 1.245, 5.633], [5.465, 1.547, 0.74], [0.117, 0.135, 0.33], [3.899, 8.191, 0.72], [1.3, 3.852, 7.948]]}}, "run_times": ["melt and quench on the learned potential PET-MAD-S 1.6 (with VASP's single points, to correct its pressure), 6 runs (98 to 100 atoms): 5,933 to 7,920 s each on 4 vCPUs (AMD EPYC).", "r²SCAN+rVV10 relaxation in VASP, 6 runs (98 to 100 atoms): 166 to 1,343 s each on 16 vCPUs (AMD EPYC).", "r²SCAN response to a field in VASP, with no result: 355 s on 16 vCPUs (AMD EPYC).", "r²SCAN+rVV10 elastic constants in VASP, 6 runs (98 to 100 atoms): 457 to 1,428 s each on 16 vCPUs (AMD EPYC, Intel Xeon).", "HSE06 levels in VASP, 4 runs (98 to 100 atoms): 102 to 1,617 s each on 16 vCPUs (AMD EPYC, Intel Xeon).", "r²SCAN optical spectrum in VASP, 4 runs (98 to 100 atoms): 340 to 830 s each on 16 vCPUs (AMD EPYC, Intel Xeon).", "r²SCAN response to a field in VASP, 3 runs (98 to 100 atoms): 431 to 857 s each on 16 vCPUs (AMD EPYC, Intel Xeon).", "r²SCAN+rVV10 force constants in VASP, 3 runs (98 to 100 atoms): 403 to 934 s each on 16 vCPUs (AMD EPYC)."]}